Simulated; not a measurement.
{"material": "amorphous Si₄O₅N₂", "defect": "Al in place of Si", "method": "These results are calculated by density functional theory, in the hybrid HSE06 unless a key names another functional. The film is modelled by 6 periodic cells, with no surface, which were chosen from 32 for a low energy, a wide gap and few dangling bonds. First learned NEP potentials quenched them from the melt at about 4 K/ps and a chosen density, with springs against gas molecules, and the learned PET-MAD-S 1.6 annealed those. r²SCAN then aged each by keeping whichever of over 100 local disturbances lowered it, and r²SCAN+rVV10 relaxed it to zero stress. Plain r²SCAN then relaxed its atoms once more. Each site is a random Si atom of a cell. The film only relaxes about the defect, and isn't melted or annealed with it, so an impurity that was there during growth may be bonded otherwise. Our plane-wave PAW DFT code relaxed each charge at fixed volume and spin, first in r²SCAN (500 eV) from distorted starts and from the neighbouring charges' structures, and then in HSE06 (450 eV) from the best of those, at the k-point (¼, ¼, ¼), with Γ too for the band edges. Spin–orbit coupling and zero-point motion are left out. Charged cells have Kumagai and Oba's correction, and vertical levels that of Gake et al., both in our own code, with the film's dielectric constants from perturbation theory in r²SCAN, at Γ in one to three of its cells.", "known_error": "In our tests, mostly on vacancies, H and main-group guests in oxides and nitrides, a site's thermodynamic level in HSE06 moved by 0.05 eV in VASP at the same structures (root mean square), by 0.2 in a cell four times as large, and by 0.2 with 60% more starts, which moved a mean of six sites by 0.1. Most hardly moved, and a few by 1 eV or more. Those starts moved HSE06's vertical levels by 0.4 eV, and formation energies in both HSE06 and r²SCAN by 0.2, apart from two sites in Si₃N₄. Where we compared them, HSE06's gaps of such cells lay from about 1.5 eV under measured ones (SiO₂ and AlN) to about 1 over (Nb₂O₅), so whether a level near an edge is in a real film's gap isn't settled.", "check_against_measurements": "We found no measured level of an identified defect in an amorphous nitride. In HSE06, eleven vertical levels in amorphous oxides were 0.9 eV from measured absorption, photoemission and detrapping energies (root mean square), which misses our bar of 0.6, though an absorption also has the attraction that these leave out. The error in a change was 1.2 eV, against 2.1 for predicting none. HSE06's thermodynamic levels in two silicate glasses failed against redox potentials in melts: under 80% of pairs were in order, and changes were worse than predicting none. A melt compensates each charge and these cells don't, and the errors follow the defect's charge, by about 1 eV for each unit.", "warnings": ["Some of these results are doubtful; see the notes after them."], "definitions": "A level is the Fermi level at which two relaxed charges are equal in energy, whatever barrier lies between them. A vertical level keeps the atoms of its first charge, and has no attraction between electron and hole. Each method's edges are its own highest filled and lowest empty levels of the same cell with nothing added. They can be tail states, and they and the film's own traps can lie on the miscoordinated atoms that a fast quench leaves. U is the level at which a charge gains an electron less that at which it loses one. It is given only at sites where every carrier is on or beside the defect, and the spin on the Al changes in both steps with no bond between anions made or broken, so its mean needn't be the difference of the mean levels. A carrier counts as spread if under about half of it lies in a sphere of 15 atoms' volume. So small a cell can't hold a shallow, hydrogen-like state. A state with no unpaired electron is spin-restricted. Each method has its own state of each charge, which is the lowest that it found, except that one with a spread carrier has to be 0.7 eV lower to count, and one with a carrier trapped elsewhere 0.5 eV. Charges that weren't tried can be lower, as the film itself can trap further carriers. A bond is any contact within 0.45 Å of the covalent radii's sum that no third atom bridges at over 80°. Formation energies have the Fermi level at the method's own valence edge, and exchange atoms with fcc Al and Si. They leave out what the glass itself gained, where undoing the defect shows a gain. If the Al held all the change, its formal valence would be the charge plus 4. An atom's spin or share is that in its Voronoi cell.", "charges_tried": ["0", "−1"], "site": "1 of 6", "place_angstrom": [5.89, 7.92, 8.93], "bonds_of_the_Si_that_was_there_in_r2scan": "O at 1.60, O at 1.60, O at 1.60, O at 1.62 Å", "the_host_cells_atoms_by_number_of_bonds_in_r2scan": {"N": {"3": 20}, "O": {"2": 50}, "Si": {"4": 40}}, "structure_before_relaxing_made_from_the_r2scan_host": {"lattice_angstrom": [[11.574, -0.04, 0.203], [-0.044, 11.236, -0.075], [0.204, -0.074, 11.599]], "positions_angstrom": {"N1": [2.67, 6.9, 1.96], "N2": [1.54, 3.91, 9.04], "N3": [3.67, 4.65, 10.01], "N4": [10.98, 0.37, 2.3], "N5": [0.62, 5.3, 3.11], "N6": [0.27, 7.25, 7.81], "N7": [1.15, 5.14, 0.28], "N8": [6.5, 8.74, 4.16], "N9": [10.29, 5.96, 1.54], "N10": [2.75, 3.07, 4.61], "N11": [1.92, 1.65, 2.44], "N12": [7.87, 10.14, 11.27], "N13": [1.7, 2.28, 6.72], "N14": [1.36, 7.11, 5.52], "N15": [8.42, 1.54, 7.54], "N16": [3.26, 4.47, 2.18], "N17": [1.49, 9.8, 2.0], "N18": [11.43, 2.34, 4.51], "N19": [8.1, 7.32, 2.9], "N20": [2.43, 0.16, 0.03], "O21": [5.03, 6.6, 9.18], "O22": [5.14, 10.23, 11.0], "O23": [9.09, 9.21, 4.62], "O24": [10.49, 8.68, 2.41], "O25": [7.11, 7.86, 7.9], "O26": [2.79, 9.64, 9.6], "O27": [0.71, 4.52, 5.67], "O28": [4.56, 1.7, 6.12], "O29": [4.95, 10.43, 5.58], "O30": [8.1, 6.98, 5.73], "O31": [11.71, 1.29, 11.48], "O32": [6.52, 8.1, 10.41], "O33": [8.93, 1.25, 0.52], "O34": [4.67, 2.24, 2.72], "O35": [6.33, 2.94, 8.44], "O36": [5.36, 6.6, 2.75], "O37": [9.65, 4.29, 3.81], "O38": [0.66, 7.75, 0.39], "O39": [8.67, 1.97, 4.79], "O40": [6.57, 4.82, 10.17], "O41": [9.39, 6.57, 8.12], "O42": [7.19, 5.27, 7.56], "O43": [3.96, 11.08, 2.03], "O44": [6.07, 8.76, 1.37], "O45": [10.72, 8.95, 6.55], "O46": [6.19, 0.11, 3.42], "O47": [8.95, 7.99, 0.44], "O48": [11.11, 3.14, 2.02], "O49": [4.96, 9.07, 8.33], "O50": [9.83, 3.55, 6.44], "O51": [6.29, 0.99, 0.99], "O52": [2.81, 6.11, 7.8], "O53": [3.79, 3.86, 7.25], "O54": [8.78, 3.76, 8.95], "O55": [-0.03, 10.13, 4.14], "O56": [10.63, 6.48, 5.3], "O57": [3.46, 11.07, 7.55], "O58": [9.87, 8.58, 9.67], "O59": [10.29, 10.28, -0.01], "O60": [2.61, 8.63, 7.2], "O61": [1.62, 1.22, 9.22], "O62": [2.36, 2.65, 11.34], "O63": [7.38, 11.01, 5.55], "O64": [10.97, 2.32, 8.45], "O65": [6.02, 0.39, 7.92], "O66": [7.38, 1.24, 10.1], "O67": [10.99, 6.29, 10.4], "O68": [3.18, 8.76, 0.27], "O69": [9.99, 0.11, 6.04], "O70": [4.81, 6.0, 0.34], "Si71": [4.82, 0.29, 6.83], "Si72": [9.46, 7.47, 1.89], "Si73": [10.55, 7.19, 9.12], "Si74": [10.32, 9.93, 5.36], "Si75": [7.99, 6.66, 7.31], "Si76": [7.72, 0.6, 11.55], "Si77": [11.48, 6.28, 0.26], "Si78": [3.31, 2.71, 6.21], "Si79": [10.71, 4.64, 2.61], "Si80": [1.83, 5.39, 1.9], "Si81": [1.97, 8.3, 1.23], "Si82": [9.33, 9.21, 11.08], "Si83": [0.55, 5.83, 4.74], "Si84": [7.03, 1.47, 8.54], "Si85": [4.16, 6.0, 1.83], "Si86": [5.09, 5.49, 10.39], "Si87": [9.56, 2.81, 7.87], "Si88": [7.22, 4.23, 8.8], "Si89": [0.19, 1.89, 2.67], "Si90": [10.39, 0.54, 0.69], "Si91": [3.44, 9.58, 8.15], "Si92": [3.52, 10.02, 10.98], "Si93": [2.18, 4.1, 10.68], "Si94": [6.43, 7.84, 2.67], "Si95": [6.4, 9.29, 11.47], "Si96": [2.42, 0.09, 1.76], "Si97": [11.45, 9.98, 2.73], "Si98": [1.88, 7.21, 7.16], "Si99": [1.03, 2.44, 8.3], "Si100": [5.31, 0.81, 2.28], "Si101": [11.34, 7.48, 6.39], "Si102": [2.99, 4.64, 8.42], "Si103": [8.55, 0.85, 5.99], "Si104": [1.13, 3.0, 5.26], "Si105": [1.7, 1.26, 10.84], "Si106": [8.04, 8.01, 4.49], "Si107": [6.23, 10.35, 4.61], "Si108": [3.19, 2.88, 2.95], "Si109": [9.87, 3.07, 4.88], "Al110": [5.89, 7.92, 8.93]}}, "gap_in_hse06_ev": 5.95, "gap_in_r2scan_ev": 4.99, "levels": [{"charges": "0/−1", "above_valence_edge_in_hse06_ev": 0.78, "below_conduction_edge_in_hse06_ev": 5.17, "above_valence_edge_in_r2scan_ev": 0.33, "notes_on_hse06": ["Here the spin changes on the atoms beside the Al, and hardly on the Al itself."]}], "vertical_levels": [{"from_charge": "0", "to_charge": "−1", "above_valence_edge_in_hse06_ev": 2.56, "below_conduction_edge_in_hse06_ev": 3.38}], "states_in_hse06": [{"charge": "0", "unpaired_electrons": 1, "carriers": "on or beside the defect", "lowest_of_the_charges_tried_at_fermi_levels": "below 0.78 eV", "formation_energy_in_r2scan_ev": 2.33, "bonds_of_the_added_Al": "O at 1.67, O at 1.68, O at 1.78, O at 1.78 Å", "atoms_with_most_spin": [{"atom": "O21", "spin": 0.5, "from_the_added_atom_angstrom": 1.8, "bonds": "Si at 1.64, Al at 1.78 Å"}, {"atom": "O32", "spin": 0.39, "from_the_added_atom_angstrom": 1.8, "bonds": "Si at 1.62, Al at 1.78 Å"}], "unpaired_electrons_tried_in_either_method": [1], "starts": {"HSE06": 3, "r²SCAN": 8}, "largest_force_ev_per_angstrom": 0.022, "relaxed_positions_of_atoms_that_moved_over_0.15_angstrom": {"O21": [4.94, 6.94, 9.69], "O25": [7.26, 8.02, 7.77], "O49": [4.85, 9.16, 8.04], "O52": [2.91, 6.27, 7.88], "O57": [3.38, 11.19, 7.47], "O60": [2.4, 8.77, 7.18], "O70": [4.9, 5.85, 0.51], "Si86": [5.11, 5.54, 10.54], "Si91": [3.36, 9.69, 8.04], "Al110": [5.93, 8.12, 8.79]}}, {"charge": "−1", "unpaired_electrons": 0, "lowest_of_the_charges_tried_at_fermi_levels": "above 0.78 eV", "formation_energy_in_r2scan_ev": 2.66, "correction_included_in_hse06_ev": 0.36, "bonds_of_the_added_Al": "O at 1.71, O at 1.71, O at 1.72, O at 1.74 Å", "unpaired_electrons_tried_in_either_method": [0], "starts": {"HSE06": 1, "r²SCAN": 7}, "largest_force_ev_per_angstrom": 0.041, "relaxed_positions_of_atoms_that_moved_over_0.15_angstrom": {"O25": [7.28, 7.99, 7.83], "O49": [4.94, 9.17, 8.21]}}], "notes_on_the_results": {"warnings": ["HSE06 often shares a hole between two O in silica, as at five of our six sites of Al there, where spin resonance finds it on one."]}}